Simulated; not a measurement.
{"formula": "Cs2RbRh3F12", "space_group": "R-3m", "property": "relaxed structure and formation energy", "method": {"name": "r²SCAN", "program": "dft", "known_error": "On oxides and halides in our tests, it missed measured formation enthalpies by 0.07 eV per atom and volumes by 1% on average. Its competing phases and elements may have used any of our builds. Put on one zero, their energies agreed within 0.13 meV per atom in nine of ten, but about one magnetic run in fifty ended in another state."}, "notes": ["A learned potential took the relaxation's first steps, and DFT finished it. No distortion of lower symmetry was looked for, except any that an order of spins or orbitals brings, so the crystal may be unstable against one.", "The hull is built from a list of measured and predicted phases of these elements, in the same method. Most of those were relaxed by a learned potential and then loosely by DFT, which in a few left the potential's cell as it was.", "In our tests the cohesive energies of 22 transition metals missed by 0.4 eV per atom on average, and a compound carries its elements' errors in proportion.", "A label such as F1 counts that element's sites, in the structure's order.", "The formation energy is relative to bcc Cs, bcc Rb, fcc Rh and F₂ molecules.", "Our list of phases has no other structure of this formula, so none was compared.", "In our tests on compounds of Rh, Ir, Pd, Pt or Au with oxygen or a halogen, the gap in r²SCAN was typically 30 to 50% narrower than HSE06's, which may itself be too wide."], "structure": {"cell": {"a": 7.401, "c": 19.518}, "sites": [["Cs", "6c", 0, 0, 0.3818], ["Rb", "3a", 0, 0, 0], ["Rh", "9d", 0.5, 0, 0.5], ["F", "18h", 0.1346, 0.8654, 0.1488], ["F", "18h", 0.1428, 0.8572, 0.7341]], "relaxed_in": "r²SCAN", "before_relaxation": {"source": "a calculated one from the Alexandria database", "space_group": "R-3m", "cell": {"a": 7.531, "c": 19.917}, "sites": [["Cs", "6c", 0, 0, 0.3786], ["Rb", "3a", 0, 0, 0], ["Rh", "9d", 0.5, 0, 0.5], ["F", "18h", 0.1348, 0.8652, 0.1495], ["F", "18h", 0.1447, 0.8553, 0.7342]]}}, "values": {"formation_energy_eV_per_atom": -2.278, "energy_above_hull_meV_per_atom": 0, "cohesive_energy_eV_per_atom": 3.89, "band_gap_eV": 1.42, "gap_is_direct": true, "least_direct_gap_eV": 1.42, "density_g_per_cm3": 4.78, "volume_Å3_per_atom": 17.14, "magnetic_order": "none", "dimensions_of_bonding": 3, "is_polar": false, "nearest_neighbours_Å": {"Rh–F": 1.96, "Rb–F": 2.77, "Cs–F": 2.91}, "neighbours": {"Cs": "15 F (6 at 2.91 to 3.21 and 9 at 3.68 to 3.73 Å)", "Rb": "6 F at 2.77 Å [RbF₆ octahedron, angles 81 to 99°; 6 more F at 3.38 Å]", "Rh": "6 F (2 at 1.96 and 4 at 1.99 Å) [RhF₆ octahedron, angles 83 to 97°]", "F1": "2 Rh at 1.99 Å (136° apart) and 1 Cs at 3.21 Å", "F2": "1 Rh at 1.96 Å, 1 Rb at 2.77 Å and 3 Cs (1 at 2.91 and 2 at 3.73 Å)"}, "shortest_distances_of_other_pairs_Å": {"Rh–Rh": 3.7, "Rb–Rh": 3.89}, "lowest_mixture_of_other_formulas": [{"formula": "Cs2RhF5", "space_group": "Pnma", "share_of_atoms": 0.444, "formation_energy_eV_per_atom": -2.508, "structure_is_by_analogy": true}, {"formula": "RhF3", "space_group": "R-3c", "share_of_atoms": 0.333, "formation_energy_eV_per_atom": -1.811, "structure_is_from": "the Materials Project"}, {"formula": "Rb2RhF5", "space_group": "P2_12_12_1", "share_of_atoms": 0.222, "formation_energy_eV_per_atom": -2.502, "structure_is_by_analogy": true}], "energy_above_that_mixture_meV_per_atom": -4}, "notes_on_the_results": {"notes": ["Through its 6 F, Rh shares corners with 4 Rh (Rh–F–Rh 136°). That count leaves out Cs and Rb.", "The relaxed crystal is itself among the listed phases, one from Alexandria.", "No moments survive from a start with parallel spins.", "The band gap is direct, at the zone-boundary point k = (0, 0, 1.5). Here k is in the reciprocal axes of the conventional cell."]}, "run_times": {"relaxation_and_ground_state": ["The learned potential PET-MAD, first guess at the structure, which DFT may not use (18 atoms): 13 s on 4 vCPUs (AMD EPYC).", "r²SCAN single point, 2 runs (18 atoms): 7 s (3×3×3 k-mesh, spin-polarised) and 7 s (5×5×5 k-mesh) on 4 vCPUs (AMD EPYC).", "r²SCAN relaxation (18 atoms, 3×3×3 k-mesh, 4 steps): 7 s on 4 vCPUs (AMD EPYC).", "r²SCAN single point with band energies, 2 runs (18 atoms, 3×3×3 k-mesh): 5 s (bands at 4 k-points) and 15 s (bands at 33 k-points) on 4 vCPUs (AMD EPYC).", "Together these used 3.6 vCPU-minutes."]}}